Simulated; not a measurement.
{"formula": "K2Y2NpS6", "space_group": "C2/m", "property": "band gap", "method": {"name": "HSE06, without phonons or spin–orbit coupling", "program": "dft", "known_error": "We have no test on such magnets, and in our tests on four magnetic dioxides of actinides HSE06 missed the measured gap by 0.3 eV on average."}, "notes": ["Whether the gap is direct is judged in the zone of the magnetic cell, which is twice as large as the crystal's primitive cell and folds its bands.", "Spin–orbit coupling, which is left out, splits a partly filled f shell, and may change this gap markedly.", "The remaining notes are on the crystal's structure and ground state.", "A partly filled 5f shell has several states in r²SCAN, and a calculation can end in one that is up to 0.1 eV per atom above the lowest, with another gap and another ranking of the magnetic orders.", "The ground state's moments on neptunium are the spins alone, without the orbital moments that spin–orbit coupling brings. The real moments on neptunium, and their order, may be quite different, or they may vanish.", "r²SCAN puts the filled 5f levels of neptunium too high and the empty ones too low, so the real gap may be much wider than r²SCAN's.", "r²SCAN+rVV10 can choose the wrong magnetic order, or give one to a crystal that really has none."], "structure": {"cell": {"a": 6.928, "b": 11.978, "c": 7.736, "beta": 107.57}, "sites": [["K", "4g", 0, 0.1689, 0], ["Y", "4h", 0, 0.3339, 0.5], ["Np", "2c", 0, 0, 0.5], ["S", "4i", 0.2597, 0, 0.301], ["S", "8j", 0.2304, 0.1652, 0.6989]], "relaxed_in": "r²SCAN+rVV10", "starting_structure": "a calculated one from the Alexandria database"}, "values": {"band_gap_eV": 3.05, "gap_type": "indirect, but nearly direct", "least_direct_gap_eV": 3.07, "band_gap_with_spin_orbit_eV": null}, "ground_state": {"method": "r²SCAN+rVV10", "program": "dft", "energy_above_hull_meV_per_atom": 15, "band_gap_eV": 1.52, "band_gap_with_spin_orbit_eV": 1.36, "magnetic_order": "antiferromagnetic"}, "notes_on_the_results": {"notes": ["HSE06 with spin–orbit coupling isn't set up here for magnets. The change that the coupling makes in r²SCAN+rVV10 would leave a gap of 2.89 eV, but what it does to this partly filled shell there needn't hold in HSE06."]}, "run_times": {"this_property": ["HSE06 single point with band energies, 2 runs (22 atoms, 12 k-points, bands at 6 k-points, spin-polarised): 5.7 to 6.6 min each on 32 vCPUs (Intel Xeon).", "PBEsol+U single point, 2 runs (22 atoms, 6 k-points, spin-polarised): 18 to 59 s each on 4 vCPUs (Intel Xeon).", "PBEsol+U search for the lowest filling of the orbitals (22 atoms, 6 k-points, spin-polarised, light settings): 1.7 min on 4 vCPUs (Intel Xeon).", "Together these used 6.8 vCPU-hours."]}}